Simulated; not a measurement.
{"formula": "La3Ag4Zn4", "space_group": "Immm", "property": "Bader charges", "method": {"name": "r²SCAN, with Bader's analysis of the density", "program": "our DFT code", "known_error": "In our tests on over 100 crystals, our DFT code's and VASP's mean charges of an element differed by 0.01 e in the median, and by about 0.3 e at most, in perchlorates, where our DFT code's match a calculation with all the electrons."}, "notes": ["Sites are numbered by element in the order of the structure's list, and are given only where an element's atoms differ by 0.05 e or more.", "A Bader charge is not an oxidation state: in a salt it's usually smaller, and in an alloy it also counts how the atoms share the space.", "Our own script averages the atoms' charges, and gives any maximum of the density on a bond between two like atoms of a non-metal or metalloid to those atoms.", "Electrons between the atoms, as in an electride, count as an atom's unless the density has a maximum there."], "structure": {"cell": {"a": 3.96, "b": 4.566, "c": 27.499}, "sites": [["La", "2a", 0, 0, 0], ["La", "4j", 0.5, 0, 0.3539], ["Ag", "4i", 0, 0, 0.2546], ["Ag", "4j", 0.5, 0, 0.0962], ["Zn", "4i", 0, 0, 0.4529], ["Zn", "4j", 0.5, 0, 0.1925]], "relaxed_in": "r²SCAN", "starting_structure": "a calculated one from the Alexandria database"}, "values": {"mean_charges_e": {"La": 1.46, "Ag": -0.71, "Zn": -0.39}, "charges_of_unlike_sites_e": {"La1": 1.43, "La2": 1.48, "Ag1": -0.49, "Ag2": -0.93, "Zn1": -0.56, "Zn2": -0.22}, "mean_basin_volumes_Å3": {"La": 24.0, "Ag": 24.0, "Zn": 20.1}}, "ground_state": {"method": "r²SCAN", "program": "our DFT code", "energy_above_hull_meV_per_atom": 38, "magnetic_order": "none"}, "run_times": {"this_property": ["Our DFT code, r²SCAN single point with Bader charges (11 atoms, 392 k-points): 19 s on 16 vCPUs (AMD EPYC)."]}}